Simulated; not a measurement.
{"formula": "SrAgBiTe3", "space_group": "P2_1/m", "property": "band gap", "method": {"name": "HSE06, without phonons or spin–orbit coupling, but for the values that name the coupling", "program": "dft", "known_error": "In our tests on 56 compounds of Tl, Pb or Bi, HSE06 without spin–orbit coupling missed the measured gap by 0.5 eV on average, and was usually too wide."}, "notes": ["HSE06's band edges were sought on its k-mesh, at points where the ground state's bands lie at or near their edges, and where its own levels pointed to a narrower gap. So a place that symmetry doesn't fix is usually taken from those bands, and is only rough.", "The change that spin–orbit coupling makes to the gap is from HSE06 made self-consistent with it.", "The gap with the coupling is the one to compare with measurement.", "In our tests on 16 gaps under 4 eV, HSE06 with the coupling was 0.2 eV narrower than measured on average, and it can be 1 eV narrower in an ionic crystal.", "Coordinates of k are in the reciprocal axes of the conventional cell.", "The remaining notes are on the crystal's structure and ground state.", "The ground state's two gaps alone don't show whether spin–orbit coupling has inverted the bands."], "caution": "Some of these results are doubtful; see the notes after them.", "values": {"band_gap_eV": 1.33, "gap_type": "indirect", "valence_top_at": "Γ", "conduction_bottom_at": "near k = (0.53, 0, −0.19)", "least_direct_gap_eV": 1.42, "least_direct_gap_at": "near k = (0.53, 0, −0.24)", "band_gap_with_spin_orbit_eV": 0.51, "least_direct_gap_with_spin_orbit_eV": 0.59}, "structure": {"cell": {"a": 9.059, "b": 4.463, "c": 9.834, "beta": 102.56}, "sites": [["Ag", "2e", 0.0741, 0.25, 0.0784], ["Sr", "2e", 0.1816, 0.25, 0.7528], ["Bi", "2e", 0.6704, 0.25, 0.6556], ["Te", "2e", 0.0989, 0.25, 0.3799], ["Te", "2e", 0.5717, 0.25, 0.3347], ["Te", "2e", 0.7482, 0.25, 0.9849]], "relaxed_in": "r²SCAN+rVV10", "starting_structure": "a calculated one from the Alexandria database"}, "ground_state": {"method": "r²SCAN+rVV10", "program": "dft", "energy_above_hull_meV_per_atom": 30, "band_gap_eV": 1.02, "band_gap_with_spin_orbit_eV": 0.29, "magnetic_order": "none"}, "notes_on_the_results": {"notes": ["In so narrow a gap the coupling may have inverted the bands, which this calculation doesn't check."]}, "run_times": {"this_property": ["HSE06 single point with band energies (12 atoms, 48 k-points, bands at 4 k-points): 34 s on 32 vCPUs (AMD EPYC).", "HSE06 single point with band energies, 2 runs (12 atoms): 42 s (30 k-points, bands at 4 k-points) and 43 s (12 k-points, bands at 5 k-points) on 16 vCPUs.", "HSE06+SOC single point with band energies, 2 runs (12 atoms, 30 k-points): 5.7 min (bands at 3 k-points) and 8.7 min (bands at 7 k-points) on 16 vCPUs (AMD EPYC).", "Together these used 4.5 vCPU-hours."]}}